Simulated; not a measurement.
{"series": "Permittivity and gap: perovskite BaTiO₃ with 4 K for Ba and 4 M for Ti in 8 formula units, with its cations in a quasi-random order, stress-free", "what_changes": "M", "about": "These values are gathered from the members' own records, and the series may have further members that aren't given here. A pair of members is compared in the methods that have both. The methods disagree on it if two put it in opposite orders, each by more than any stated margin, and it's otherwise too close to tell if one is within that margin. Signs are counted likewise. A percentage is null where the mean size is within the margin. Agreement between methods doesn't show that they're right.", "quantities": [{"quantity": "1000 over the mean static permittivity", "methods_and_checks": ["DFT in VASP at 0 K, in small ordered cells, from structures that the learned potential PET-MAD proposed. Each functional has its own relaxations. A ferroelectric cell's permittivity is that of one frozen domain. So a dopant or strain that makes it more polar can lower it here, and yet raise it at room temperature, by bringing the Curie point nearer. No such permittivity has a check against measurements. Of the checks against measurements that bear on such cells, r²SCAN+rVV10 passed 2 and missed 3, as the members' records say. It missed the check of changes with doping and alloying. A doped cell is one arrangement in one shape of cell, either of which can decide the sign of a change."], "members": [{"member": "Nb", "note": "As the cell repeats, its added K and Nb atoms form an endless network of sites under 4 Å apart. By formal charges, its ions' shifts give a polarisation in µC/cm² of 10.5 in r²SCAN+rVV10, 13.3 in PBEsol and 11.2 in the LDA. Its own record lists a doubt.", "r²SCAN+rVV10": 6.0, "PBEsol": 6.6, "LDA": 8.8}, {"member": "Ta", "note": "As the cell repeats, its added K and Ta atoms form an endless network of sites under 4 Å apart. By formal charges, its ions' shifts give a polarisation in µC/cm² of 12.1 in r²SCAN+rVV10, 12.3 in PBEsol and 10.2 in the LDA. Its own record lists a doubt.", "r²SCAN+rVV10": 12.5, "PBEsol": 11.2, "LDA": 11.7}], "agreement": {"margin": 0.4, "all methods": {"on_each_member's_sign": {"agree": 2, "disagree": 0}, "on_each_pair's_order": {"agree": 1, "disagree": 0}}, "PBEsol against r²SCAN+rVV10": {"on_each_member's_sign": {"agree": 2, "disagree": 0}, "on_each_pair's_order": {"agree": 1, "disagree": 0}, "mean_difference": -0.35, "mean_absolute_difference_as_percent_of_the_mean_size": 10.3, "mean_absolute_difference_in_changes_between_members_as_percent_of_their_mean_size": 29.2}, "LDA against r²SCAN+rVV10": {"on_each_member's_sign": {"agree": 2, "disagree": 0}, "on_each_pair's_order": {"agree": 1, "disagree": 0}, "mean_difference": 1.0, "mean_absolute_difference_as_percent_of_the_mean_size": 19.5, "mean_absolute_difference_in_changes_between_members_as_percent_of_their_mean_size": 55.4}}}, {"quantity": "the permittivity between fields of ±1 MV/cm along the most polarisable axis", "methods_and_checks": ["DFT in VASP at 0 K, in small ordered cells, from structures that the learned potential PET-MAD proposed. Each functional has its own relaxations. Of the checks against measurements that bear on such cells, r²SCAN+rVV10 passed none and missed 1, as the members' records say. A doped cell is one arrangement in one shape of cell, either of which can decide the sign of a change."], "members": [{"member": "Nb", "note": "As the cell repeats, its added K and Nb atoms form an endless network of sites under 4 Å apart. Its own record lists a doubt.", "r²SCAN+rVV10": 110.0, "PBEsol": 111.0, "LDA": 129.0}, {"member": "Ta", "note": "As the cell repeats, its added K and Ta atoms form an endless network of sites under 4 Å apart. The field switches it in r²SCAN+rVV10. Its own record lists a doubt.", "r²SCAN+rVV10": 104.0, "PBEsol": 111.0, "LDA": 92.8}], "agreement": {"margin": 3.3, "all methods": {"on_each_member's_sign": {"agree": 2, "disagree": 0}, "on_each_pair's_order": {"agree": 0, "disagree": 0, "too_close_to_tell": 1}}, "PBEsol against r²SCAN+rVV10": {"on_each_member's_sign": {"agree": 2, "disagree": 0}, "on_each_pair's_order": {"agree": 0, "disagree": 0, "too_close_to_tell": 1}, "mean_difference": 4.0, "mean_absolute_difference_as_percent_of_the_mean_size": 3.7, "mean_absolute_difference_in_changes_between_members_as_percent_of_their_mean_size": 100.0}, "LDA against r²SCAN+rVV10": {"on_each_member's_sign": {"agree": 2, "disagree": 0}, "on_each_pair's_order": {"agree": 1, "disagree": 0}, "mean_difference": 3.9, "mean_absolute_difference_as_percent_of_the_mean_size": 14.1, "mean_absolute_difference_in_changes_between_members_as_percent_of_their_mean_size": 503.3}}}, {"quantity": "the gap, in eV", "methods_and_checks": ["DFT in VASP at 0 K, in small ordered cells, from structures that the learned potential PET-MAD proposed. Each functional has its own relaxations, but for the hybrids and any G₀W₀, which are on the r²SCAN+rVV10 structures. Of the checks against measurements that bear on such cells, HSE06 passed 1 and missed none, as the members' records say. A doped cell is one arrangement in one shape of cell, either of which can decide the sign of a change."], "members": [{"member": "Nb", "note": "As the cell repeats, its added K and Nb atoms form an endless network of sites under 4 Å apart. Its own record lists a doubt.", "r²SCAN+rVV10": 2.07, "PBEsol": 1.66, "LDA": 1.55, "HSE06": 3.06, "dielectric-dependent hybrid": 3.16}, {"member": "Ta", "note": "As the cell repeats, its added K and Ta atoms form an endless network of sites under 4 Å apart. Its own record lists a doubt.", "r²SCAN+rVV10": 2.43, "PBEsol": 2.0, "LDA": 1.9, "HSE06": 3.46, "dielectric-dependent hybrid": 3.6}], "agreement": {"margin": 0.02, "all methods": {"on_each_member's_sign": {"agree": 2, "disagree": 0}, "on_each_pair's_order": {"agree": 1, "disagree": 0}}, "PBEsol against r²SCAN+rVV10": {"on_each_member's_sign": {"agree": 2, "disagree": 0}, "on_each_pair's_order": {"agree": 1, "disagree": 0}, "mean_difference": -0.42, "mean_absolute_difference_as_percent_of_the_mean_size": 18.7, "mean_absolute_difference_in_changes_between_members_as_percent_of_their_mean_size": 5.6}, "LDA against r²SCAN+rVV10": {"on_each_member's_sign": {"agree": 2, "disagree": 0}, "on_each_pair's_order": {"agree": 1, "disagree": 0}, "mean_difference": -0.525, "mean_absolute_difference_as_percent_of_the_mean_size": 23.3, "mean_absolute_difference_in_changes_between_members_as_percent_of_their_mean_size": 2.8}, "HSE06 against r²SCAN+rVV10": {"on_each_member's_sign": {"agree": 2, "disagree": 0}, "on_each_pair's_order": {"agree": 1, "disagree": 0}, "mean_difference": 1.01, "mean_absolute_difference_as_percent_of_the_mean_size": 44.9, "mean_absolute_difference_in_changes_between_members_as_percent_of_their_mean_size": 11.1}, "dielectric-dependent hybrid against r²SCAN+rVV10": {"on_each_member's_sign": {"agree": 2, "disagree": 0}, "on_each_pair's_order": {"agree": 1, "disagree": 0}, "mean_difference": 1.13, "mean_absolute_difference_as_percent_of_the_mean_size": 50.2, "mean_absolute_difference_in_changes_between_members_as_percent_of_their_mean_size": 22.2}}}]}